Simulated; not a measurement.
{"formula": "Bi2FeSnO6", "space_group": "P2_1/c", "property": "altermagnetism and spin splitting", "method": {"name": "r²SCAN+U (U = 2.5 eV on Fe)", "program": "dft", "known_error": "Its classing of a given order agreed with a second analysis for all 137 antiferromagnets in our tests, and r²SCAN overstated the largest splitting by 40% in the one metal that we set against photoemission (Yang et al., arXiv:2405.12575)."}, "notes": ["The remaining notes are on the crystal's structure and ground state.", "In our tests on oxides, the gap in r²SCAN with a U missed measured ones by 0.5 eV on average, and was about as often too wide as too narrow.", "With spin–orbit coupling a gap in r²SCAN+U is usually too narrow, so it needn't be nearer the real one than the gap without.", "r²SCAN+U can choose the wrong magnetic order, or give one to a crystal that really has none."], "structure": {"cell": {"a": 5.539, "b": 6.016, "c": 9.507, "beta": 124.6}, "sites": [["Bi", "4e", 0.2384, 0.0469, 0.7502], ["Fe", "2a", 0, 0, 0], ["Sn", "2d", 0.5, 0, 0.5], ["O", "4e", 0.1348, 0.1723, 0.453], ["O", "4e", 0.279, 0.7004, 0.4451], ["O", "4e", 0.3681, 0.0389, 0.2476]], "relaxed_in": "r²SCAN+U (U = 2.5 eV on Fe)", "starting_structure": "a calculated one from the Alexandria database"}, "values": {"is_altermagnet": true, "largest_spin_moment_within_a_sphere_μB": 3.45, "wave_type": "d", "mean_splitting_in_the_top_1_eV_of_filled_states_eV": 0.026, "mean_splitting_in_the_bottom_1_eV_of_empty_states_eV": 0.045, "largest_splitting_in_those_filled_states_eV": 0.16, "is_clearly_below_other_sorts_of_order": true, "best_other_order_less_best_altermagnet_meV_per_magnetic_atom": 1.3}, "ground_state": {"method": "r²SCAN+U", "program": "dft", "energy_above_hull_meV_per_atom": 63, "magnetic_order": "antiferromagnetic"}, "notes_on_the_results": {"notes": ["In the calculated order, spins are parallel out to 5.54 Å, and opposed in all of the Fe–Fe pairs at 5.63 Å and in all at 5.69 Å. The real crystal's pattern can be another.", "It is an altermagnet, of d-wave type. No translation or inversion takes one spin's atoms to the other's, but a twofold screw rotation does. So the two spins' bands are split, with a sign that changes across two surfaces through Γ. Of the orders that were searched, the best that isn't an altermagnet lies 1.3 meV per Fe higher. That compares the best order of each sort on the structure and k-points of the search's rougher runs, and so leaves out what each gains by relaxing. An order that alternates from cell to cell is no altermagnet. For each of the 7 distinct ways to double the cell, the one that is most like this order was also run, with no atom moved from this order's own relaxed structure. The lowest of those, which alternates across the (1 1 −1) planes, lies 1.3 meV per Fe higher. The energy that is given for the best other order counts the lowest of the doubled cells too.", "The splittings leave out spin–orbit coupling, and are between each band and the same band of the other spin at its k-point. A mean splitting is over a mesh of 251 k-points that is skewed to keep off the planes where symmetry allows no splitting. The largest splitting found in the top 1 eV of the filled states is 0.16 eV, between −1.12 and −0.96 eV from the valence top, at a point near k = (0.41, 0.28, −0.71). Bands are paired in order of energy, which understates a splitting where they cross. Here k is in the reciprocal axes of the conventional cell."]}, "run_times": {"this_property": ["r²SCAN+U single point with band energies (20 atoms, 144 k-points, bands at 125 k-points, spin-polarised): 48 s on 16 vCPUs (AMD EPYC).", "r²SCAN+U single point, 8 runs (spin-polarised): from 18 s (20 atoms, 96 k-points) to 37 s (40 atoms, 48 k-points) on 16 vCPUs (AMD EPYC), summing to 4.1 min.", "Together these used 79 vCPU-minutes."]}}